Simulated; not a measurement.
{"film": "amorphous InGaZnO₄ (cooled at 270 K/ps)", "defect": "one added H", "method": "Plane-wave PAW DFT in VASP 6.6.1, with the potentials In_d, Ga_d_GW, Zn, O and H, at 450 eV, in a periodic amorphous cell of about 72 metal atoms, made self-consistent at the one k-point (¼, ¼, ¼). Each run begins with a rough one in PBEsol, which in a charged cell gives a BRMIX warning, as it starts from neutral atoms. Every run is a single point at a structure that r²SCAN relaxed in our DFT code, in a cell that a learned potential had quenched. A defect's structure is a minimum from a search about one site. It needn't be the lowest there, nor its charge the stable one. The cell has one defect for about 100 O, and a uniform background cancels any charge. Its O are matched to the perfect film's by the least movement, which also names any vacant site, and a distance from the defect is from the nearest of that site and its H. r²SCAN and LAK are meta-GGAs, and HSE06 is a screened hybrid. A quadrupole coupling, as NMR sees it, is C_Q = eQV_zz/h, where V_zz is the largest principal value in size of the electric field gradient at the nucleus, with the atoms at rest and no spin. η is that tensor's asymmetry, from 0 to 1, and near 1 the sign of C_Q means little. Q is 2.85783 for ²H, −25.58 for ¹⁷O, 772 for ¹¹⁵In, 107 for ⁷¹Ga and 122 for ⁶⁷Zn, in mb (Pyykkö, Mol. Phys. 116, 1328, 2018), the last good to 8%. The cores are frozen, so their polarisation is left out. The atoms described are any H, any hydroxyl's O, the nearest metal to any H on metal and, where electrons are trapped, the nearby metal or pair of metals whose spheres gain most s electrons in r²SCAN. Beside an H, those must also match the metals that hold the electrons in our DFT code. If that leaves no O or no metal, the most changed one is added, which is that within 4 Å whose 1s level the defect moves most, up or down. In, Ga and Zn count as bonded to O within 2.65, 2.35 and 2.5 Å, and to H within 2.45, 2.2 and 2.25, and H to O within 1.3.", "film's_making": "The film is modelled by 8 cubic, periodic and stoichiometric cells of 168 atoms, with no surface and no hydrogen of their own. A learned potential cooled each from a melt, at 270 K/ps from 1,900 to 700 K, at no pressure. r²SCAN relaxed the cells to zero pressure, though a cube keeps a shear stress of about 1 GPa, and aged them: it put a vacancy (neutral, and +2) or a proton at each O, or a hydride beside each metal atom, relaxed, undid that and relaxed again, and kept any form that was over 0.04 eV lower with no O–O or metal–metal bond. A wider search can still find lower ones. A sputtered or ALD film isn't made so, and its structure may differ.", "known_errors": "Against PySCF's r²SCAN with all electrons in 11 small molecules, the gradients at In, Ga and Zn were on average 10 to 12% too small with the usual potentials, and 2 to 4% with semicore ones, which free the next s and p shells. With either they were about 4% too small at O, and 3% too large at H. In four cells of amorphous InGaZnO₄, semicore potentials raised In's by 10%, Ga's by 9% and Zn's by 4%. No value here is corrected for that. In five defects' cells with the usual potentials, a cutoff of 600 eV or four k-points moved an element's in r²SCAN by under 1% on average. No larger cell was tried, and no second code has repeated a film.", "lab_check": "Against seven measured couplings of Zn, Ga and O in crystalline oxides and hydroxides, r²SCAN's median miss was 20%, which misses our bar of 15%, LAK's 20% and HSE06's 18%. r²SCAN's were 20 to 26% too small at three Ga, 43% at the one Zn, and up to 17% too large at three O. With semicore potentials, which we tried afterwards, its median miss was 18%. We found none at In or H, or in a film.", "series": "Quadrupole couplings: added H atoms in amorphous InGaZnO₄ (cooled at 270 K/ps)", "cell": {"name": "cell 5, site 122", "atoms_with_no_defect": "In24 Ga24 Zn24 O96", "side_Å": 12.91, "film's_density_g/cm³": 5.75}, "charge": "+1", "hydrogen_is": "a hydroxyl", "atoms_within_4_Å_of_the_defect_or_described_below,_by_their_numbers_in_this_cell,_xyz_in_Å": "H 168: 0.00 0.00 0.00; O 132: -0.88 -0.39 -0.19; O 149: 1.57 0.88 0.68; Zn 64: -0.30 -2.40 -0.33; Zn 61: 0.40 2.50 0.72; In 15: -2.13 0.20 1.61; Ga 31: 2.80 0.73 -0.73; In 0: -1.22 -0.65 -2.67; O 122: 1.96 0.32 -2.29; O 131: 0.34 -2.06 -2.27; O 130: 0.96 -2.77 1.06; O 92: -1.09 2.26 1.88; O 80: -0.60 -0.03 3.21; Zn 53: 2.60 -1.88 1.01; Ga 33: 2.53 1.02 2.28; O 147: -2.80 -1.78 1.45; O 106: -2.01 1.25 -2.76; O 154: 3.53 -1.02 -0.56; O 134: 0.84 3.55 -0.75; In 20: 2.43 -1.80 -2.31; O 163: -3.32 -1.24 -1.75; O 77: -3.84 1.03 -0.05; O 138: 3.00 -0.72 2.52", "about_this_form": ["The film doesn't go back once this defect is undone, so its changes include a lasting rearrangement."], "nuclei": [{"nucleus": "²H of atom 168", "is": "a hydroxyl's H", "neighbours_(and_how_many_O_each_metal_has)": "nearest O at 0.977 and 1.92 Å; its O has Zn at 2.09 Å (4 O), In at 2.28 Å (6 O), In at 2.52 Å (6 O)", "C_Q_MHz": {"r²SCAN": 0.26, "LAK": 0.26, "HSE06": 0.261}, "η": {"r²SCAN": 0.07, "LAK": 0.07, "HSE06": 0.07}}, {"nucleus": "¹⁷O of atom 132", "is": "a hydroxyl's O", "neighbours_(and_how_many_O_each_metal_has)": "Zn at 2.09 Å (4 O), In at 2.28 Å (6 O), In at 2.52 Å (6 O); H at 0.977 Å", "from_the_defect_Å": 0.98, "in_the_perfect_film": "Zn at 2.01 Å (4 O), Zn at 2.05 Å (4 O), Zn at 2.05 Å (4 O), In at 2.19 Å (6 O)", "moved_from_there_Å": 0.45, "in_the_perfect_film_in_r²SCAN": {"C_Q_MHz": -2.17, "η": 0.56}, "C_Q_MHz": {"r²SCAN": -4.94, "LAK": -5.2, "HSE06": -4.99}, "η": {"r²SCAN": 0.92, "LAK": 0.8, "HSE06": 0.96}}, {"nucleus": "⁶⁷Zn of atom 61", "is": "the most changed metal within 4 Å", "neighbours": "O at 1.86, 1.90 and 2.00 Å; nearest metal Ga at 3.03 Å", "from_the_defect_Å": 2.63, "in_the_perfect_film": "O at 1.95, 1.99, 2.05 and 2.05 Å; nearest metal In at 3.06 Å", "moved_from_there_Å": 0.98, "in_the_perfect_film_in_r²SCAN": {"C_Q_MHz": 20.8, "η": 0.65}, "C_Q_MHz": {"r²SCAN": 47.4, "LAK": 48.3, "HSE06": 48.1}, "η": {"r²SCAN": 0.57, "LAK": 0.56, "HSE06": 0.62}}], "other_atoms_within_4_Å": {"columns": "the atom (and its neighbours), its distance from the defect in Å, C_Q in MHz in the perfect film in r²SCAN, the same here in r²SCAN, LAK and HSE06, and η here in r²SCAN", "rows": ["O 149 (Ga2Zn) 1.92 4.23 3.97 3.75 4.10 0.26", "Zn 64 (4 O) 2.44 24.6 19.4 19.9 20.1 0.78", "In 15 (6 O) 2.68 208 190 186 201 0.51", "Ga 31 (4 O) 2.98 -21.8 -22.3 -22.3 -23.2 0.56", "In 0 (6 O, was 4 O) 3.00 -280 -236 -235 -250 0.21", "O 122 (InGa2) 3.03 -4.06 5.22 4.90 5.42 0.59", "O 131 (In2Zn2, was In2Zn) 3.08 -4.09 4.04 3.90 4.14 0.61", "O 130 (Zn3) 3.12 4.88 4.85 4.45 5.04 0.21", "O 92 (In2Zn2) 3.13 -2.71 2.78 2.76 2.80 0.58", "O 80 (In2Ga) 3.27 4.10 4.51 4.19 4.72 0.29", "Zn 53 (4 O) 3.37 25.1 25.3 25.7 25.9 0.85", "Ga 33 (4 O) 3.56 21.4 -21.8 -21.8 -22.8 0.88", "O 147 (In2Zn, was In2Zn2) 3.62 1.72 5.01 4.72 5.22 0.37", "O 106 (In2Zn) 3.64 5.69 5.64 5.20 5.92 0.64", "O 154 (In2GaZn) 3.72 1.95 1.84 1.79 1.92 0.77", "O 134 (In2Zn) 3.73 5.26 3.65 3.35 3.85 0.33", "In 20 (5 O) 3.81 281 328 324 346 0.26", "O 163 (In2GaZn, was InGaZn) 3.95 4.98 3.75 3.58 3.93 0.13", "O 77 (InGaZn2) 3.98 -2.61 3.83 3.71 3.94 0.59", "O 138 (InGaZn) 3.99 4.80 5.10 4.60 5.38 0.44"]}, "run_times": ["r²SCAN ground state, with core levels and field gradients, in VASP, 2 runs (168 to 169 atoms): 610 to 804 s each on 16 vCPUs (AMD EPYC, Intel Xeon).", "LAK ground state, with core levels and field gradients, in VASP (169 atoms): 729 s on 16 vCPUs (Intel Xeon).", "HSE06 ground state, with core levels and field gradients, in VASP (169 atoms): 3,049 s on 16 vCPUs (Intel Xeon)."]}